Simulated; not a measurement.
{"formula": "Sn2SeS3", "space_group": "R-3m", "property": "band gap under pressure", "method": {"name": "r²SCAN+rVV10, from cells of slightly less and more volume with the shape and atoms relaxed, at 0 K", "program": "dft", "known_error": "In our tests of r²SCAN on nine mostly stiff crystals without moments, the gap's dE/d ln V was on average 1.0 eV from the measured one and its dE/dP 7 meV per GPa, though a soft crystal's error per GPa can be many times that."}, "notes": ["Its molecules, chains or layers are only weakly bound to one another, so the modulus, and any slope per GPa, is rough.", "The slopes leave out spin–orbit coupling, which can change them.", "The remaining notes are on the crystal's structure and ground state.", "The gap in r²SCAN+rVV10 is typically 20 to 30% too narrow, by our tests."], "values": {"gap_slope_with_pressure_meV_per_GPa": -177, "gap_slope_with_log_volume_eV": 4.26, "least_direct_gap_slope_with_log_volume_eV": 4.64, "hydrostatic_bulk_modulus_GPa": 24.1}, "structure": {"cell": {"a": 7.4, "c": 18.388}, "sites": [["Sn", "3a", 0, 0, 0], ["Sn", "9e", 0.5, 0, 0], ["Se", "6c", 0, 0, 0.2453], ["S", "18h", 0.1662, 0.8338, 0.5879]], "relaxed_in": "r²SCAN+rVV10", "starting_structure": "a calculated one from the Alexandria database"}, "ground_state": {"method": "r²SCAN+rVV10", "program": "dft", "energy_above_hull_meV_per_atom": 8, "band_gap_eV": 1.1, "band_gap_with_spin_orbit_eV": 1.05, "magnetic_order": "none"}, "notes_on_the_results": {"notes": ["With 2% less and more volume (steps of 0.02 in ln V), and the shape and atoms relaxed, the pressure changes by +0.54 and −0.42 GPa, which is a bulk modulus of 24.1 GPa. Each 1% of volume changes a by 0.09% and c by 0.81%.", "The r²SCAN+rVV10 gap changes by −87 meV when squeezed and by +83 meV when stretched, so dE/d ln V is 4.26 eV and dE/dP is −177.1 meV per GPa.", "The least direct gap changes by −95 meV when squeezed and by +91 meV when stretched, so its dE/d ln V is 4.64 eV and its dE/dP is −192.7 meV per GPa."]}, "run_times": {"this_property": ["r²SCAN+rVV10 relaxation in a fixed cell, 5 runs (12 atoms, 5×5×5 k-mesh): from 5 s (3 steps) to 19 s (4 steps) on 16 vCPUs, summing to 59 s.", "r²SCAN+rVV10 single point with band energies, 3 runs (12 atoms, 3×3×3 k-mesh, bands at 14 k-points): 8 s each on 4 vCPUs (Intel Xeon), summing to 24 s.", "Together these used 17 vCPU-minutes."]}}